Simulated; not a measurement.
{"fragment": "Mo((CH3)3CN)2(CH3NCH2)(N(CH3)2)", "formula": "MoC12H29N4", "face": "β-Mo₂N(001)", "about": "Part of a network of reactions for the thermal atomic layer deposition of Mo2N on itself. The slab was cut from the crystal at rev-vdW-DF2's lattice (a = 4.244, c = 7.987 Å), and is 10.3 Å thick, with its lowest 67% of atoms held and Mo and N outermost. In rev-vdW-DF2 it had the lowest surface energy of 12 endings with the film's own formula, of 8 low-index faces that aren't polar, each in its smallest cell. In rev-vdW-DF2's tests of this slab with Cl, CO and an adatom, a finer k-mesh than the energies' moved an energy of adsorption by up to 0.03 eV (1.3%), a wider cell (where the site was the same) by 0.01 eV (0.4%), and more held layers by 0.01 eV (0.6%), where the percentages are of those energies' mean size. In rev-vdW-DF2 3.5% of the bulk crystal's phonon modes are imaginary, down to 125i cm⁻¹, so it may distort, though this slab didn't. By that functional's static energies this ending would take up more N wherever the film is stable, so a lone fragment here binds to a face that would probably be partly covered. Vibrations are taken on a rigid slab, so by the reduced mass the stretch of a bond to one of its N, other than H's, can be a quarter or more too low. The film is taken to be this form of the crystal, though it may grow in another, or be amorphous.", "method": "Plane-wave PAW DFT. rev-vdW-DF2 made the structures and vibrations, from starts that learned potentials proposed, and r²SCAN+rVV10, optB88-vdW and RPBE are single points on those structures. optB88-vdW is close kin to rev-vdW-DF2, so their agreement shows little, and RPBE has no dispersion, so it binds large fragments too weakly. A star marks what is adsorbed. Each fragment is alone in its cell on a clean face, where a film that grows is crowded and rough. Energies are electronic, with no zero-point energy unless they say so. The slab is Mo108N54, with its lowest 108 atoms held, in a cell of 1.62 nm² by 27.5 Å, with a dipole correction. Its k-mesh is 2×2 shifted for structures and 2×2 shifted for energies, which are extrapolated from a Gaussian smearing of 0.2 eV. Each energy had a search for lower electronic states. rev-vdW-DF2's also tested for a magnet, and the other methods have spin only where it found one. Free molecules and solids were relaxed in rev-vdW-DF2 too, in cells and meshes of their own, and each method has one cutoff for them and the slab. Atoms count as bonded within 1.22 times the sum of their covalent radii plus 0.1 Å, and hollows of different stacking aren't told apart. Wavenumbers are with the slab held still, so by the reduced mass the stretch of a bond to one of its atoms is too low, by up to about half where that atom is much the lighter.", "search": "The learned potential PET-MAD relaxed 112 starts, which were made by docking it at random sites. It then tried 96 changes to the lowest. Another learned potential relaxed 144 more starts. DFT relaxed 4 of the proposed structures.", "known_errors": ["Against 9 binding energies of H, O and small molecules on Ru, Rh and Ir, derived from measurements, the mean absolute error was 0.33 eV (29% of the mean size) in rev-vdW-DF2, 0.49 (43%) in r²SCAN+rVV10, 0.33 (29%) in optB88-vdW and 0.29 (25%) in RPBE. In rev-vdW-DF2, all of them were too strong. RPBE's error is mostly that of NH₃ and two alkanes, which it binds too weakly or not at all. In rev-vdW-DF2, 7 differences between them of over 0.2 eV (0.61 on average) were 25% off, and 100% had the right sign. So rev-vdW-DF2 missed our pass mark (0.2 eV and 25%, with differences under 50% off and 85% right in sign). Trends between faces are barely tested. No measured case had a halogen, a precursor or a large ligand, or was on Mo or a compound.", "In all 26 whole reactions that were checked against tabulated enthalpies (of metal halides, carbonyls and RuO₄), all four methods put the way from the gaseous precursor to the film too far uphill, by a mean 1.6 to 1.9 eV a molecule (47% to 57% of the mean size). Their spread doesn't show this error, and how it's shared among the steps is unknown.", "A random 75 early fragments were searched again, about three times as hard and from another seed. In rev-vdW-DF2 that found a state over 0.1 eV lower (3% of a mean formation energy) in 6 of them, by at most 0.8 eV. The larger ones among them had had about 50 to 65 starts on PET-MAD, where later ones have 112."], "first_starts_that_became_something_else_on_PET-MAD": {"Mo((CH3)3CN)2(N(CH3)2)* + CH3NCH2*": 13, "Mo((CH3)3CN)(CH3NCH2)(N(CH3)2)* + (CH3)3CN*": 3, "Mo((CH3)3CN)2(CH3NCH2)* + N(CH3)2*": 3, "Mo(CH3C(CH3)2NCH2NCH3)((CH3)3CN)(N(CH3)2)*": 1}, "formation_energy_eV": {"reaction": "Mo(solid) + 12 CH4(g) + 4 NH3(g) → Mo((CH3)3CN)2(CH3NCH2)(N(CH3)2)* + 15.5 H2(g)", "rev-vdW-DF2": 5.43, "r²SCAN+rVV10": 6.15, "optB88-vdW": 4.93, "RPBE": 12.52, "range": "7.59 eV, 105% of their mean size (1.22 eV without RPBE)", "signs": "agree"}, "in_rev-vdW-DF2": {"bonded": "Mo to 4 Mo; C to 1 Mo; N to 1 Mo (×4)", "bonds_to_the_slab_Å": {"Mo1–Mo(s)": [2.75, 2.78, 2.84, 2.98], "C2–Mo(s)": [2.29], "N5–Mo(s)": [2.15], "N23–Mo(s)": [2.01], "N37–Mo(s)": [2.03], "N42–Mo(s)": [2.18]}, "own_bonds_Å": {"Mo1–N5": 2.34, "C2–N5": 1.5, "N5–C6": 1.45, "C10–C14": 1.54, "C14–C15": 1.55, "C14–C19": 1.55, "Mo1–N23": 1.98, "C14–N23": 1.47, "C24–C28": 1.55, "C28–C29": 1.55, "C28–C33": 1.54, "Mo1–N37": 2.0, "C28–N37": 1.48, "Mo1–N42": 2.21, "C38–N42": 1.47, "N42–C43": 1.47}, "bader_charge_e": -1.69, "bader_charges_e": {"Mo1": 1.32, "C2": -0.02, "N5": -1.06, "C6": 0.32, "C10": 0.01, "C14": 0.38, "C15": 0.01, "C19": -0.04, "N23": -1.13, "C24": -0.02, "C28": 0.36, "C29": 0.01, "C33": 0.02, "N37": -1.13, "C38": 0.31, "N42": -1.07, "C43": 0.3}, "work_function_eV": {"clean": 4.16, "with_it": 3.3}, "d_band_centre_of_the_bonded_atoms_when_clean_eV": -0.32, "largest_move_of_a_slab_atom_Å": 0.28, "wavenumbers_cm-1": "73 74 82 86 103 111 124 129 167 174 181 192 196 199 203 210 214 223 227 250 256 269 272 282 285 295 296 305 320 328 361 366 371 379 391 404 410 421 449 470 501 519 522 526 528 533 568 588 598 762 768 810 867 872 882 886 911 922 929 933 970 979 981 986 1001 1004 1008 1046 1067 1071 1117 1120 1124 1136 1146 1162 1165 1181 1185 1187 1193 1286 1289 1316 1320 1326 1350 1353 1364 1386 1389 1400 1404 1408 1411 1415 1418 1423 1430 1434 1435 1436 1440 1442 1446 1455 1457 1467 1473 2518 2743 2811 2817 2835 2846 2881 2889 2890 2898 2910 2922 2925 2933 2962 2967 2974 2977 2987 2993 3015 3024 3026 3043 3054 3061 3133 3146 3180", "poses_and_their_eV_above_it_on_the_structures_mesh": [["Mo to 4 Mo; C to 1 Mo; N to 1 Mo (×4)", 0.0], ["Mo to 4 Mo; C to 1 Mo; N to 1 Mo (×4)", 0.13], ["Mo to 4 Mo; C to 1 Mo; H to 1 Mo; N to 1 Mo (×3)", 0.16]], "structure_Å": "Mo1 0.00 0.00 1.75; C2 -3.32 -1.19 1.83; H3 -2.86 -2.06 2.31; H4 -4.17 -0.88 2.47; N5 -2.34 -0.07 1.75; C6 -2.99 1.11 2.28; H7 -4.00 1.27 1.77; H8 -3.26 0.97 3.35; H9 -2.37 1.98 2.16; C10 -0.77 -2.26 4.19; H11 0.00 -1.54 4.53; H12 -0.95 -2.98 5.01; H13 -1.70 -1.72 3.99; C14 -0.26 -2.98 2.92; C15 0.99 -3.81 3.30; H16 1.48 -4.20 2.38; H17 1.72 -3.23 3.87; H18 0.69 -4.68 3.90; C19 -1.30 -4.03 2.44; H20 -0.79 -4.71 1.72; H21 -1.66 -4.66 3.26; H22 -2.19 -3.58 1.96; N23 0.00 -1.98 1.88; C24 -1.22 4.07 2.61; H25 -2.23 3.66 2.46; H26 -1.31 4.84 3.39; H27 -0.89 4.62 1.69; C28 -0.12 3.04 2.96; C29 1.16 3.89 3.13; H30 1.96 3.36 3.64; H31 1.53 4.23 2.14; H32 0.93 4.80 3.71; C33 -0.44 2.38 4.32; H34 -1.39 1.84 4.29; H35 -0.50 3.13 5.12; H36 0.36 1.67 4.58; N37 0.01 1.99 1.93; C38 2.82 -1.18 2.62; H39 3.92 -1.17 2.45; H40 2.66 -1.16 3.72; H41 2.41 -2.10 2.21; N42 2.20 -0.01 1.99; C43 2.84 1.15 2.64; H44 3.94 1.09 2.50; H45 2.48 2.08 2.21; H46 2.64 1.14 3.73; Mo(s) -1.91 0.04 -0.35; Mo(s) 2.26 0.03 -0.19; Mo(s) 0.20 2.07 -0.10; Mo(s) 0.22 -2.00 -0.12; Mo(s) -4.06 -1.99 -0.18"}, "doubts": ["Some of these results are doubtful; see the notes after them."], "notes_on_the_results": {"doubts": ["It had the program's warning on its electronic state: density in vacuum."]}, "run_times": ["a search for a fragment's poses with the learned potential PET-MAD (208 atoms): 3,334 s on 16 vCPUs (Intel Xeon).", "relaxations with a learned potential, and not DFT (208 atoms): 30 s on one shared H100.", "rev-vdW-DF2 relaxation of a slab, 5 runs (162 to 208 atoms): 446 to 2,018 s each on 16 vCPUs (Intel Xeon).", "rev-vdW-DF2 single point on a slab, with a search for lower electronic states, 3 runs (162 to 208 atoms): 73 to 807 s each on 16 vCPUs (AMD EPYC, Intel Xeon).", "r²SCAN+rVV10 single point on a slab, with a search for lower electronic states, 2 runs (162 to 208 atoms): 229 to 554 s each on 16 vCPUs (AMD EPYC, Intel Xeon).", "optB88-vdW single point on a slab, with a search for lower electronic states, 2 runs (162 to 208 atoms): 88 to 97 s each on 16 vCPUs (AMD EPYC, Intel Xeon).", "RPBE single point on a slab, with a search for lower electronic states, 2 runs (162 to 208 atoms): 68 to 107 s each on 16 vCPUs (AMD EPYC, Intel Xeon).", "rev-vdW-DF2 force constants of an adsorbate by finite differences in the DFT code, 8 runs (208 atoms): 1,547 to 5,047 s each on 16 vCPUs (AMD EPYC, Intel Xeon)."]}